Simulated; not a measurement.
{"formula": "Sr3Ga3N5", "space_group": "P-1", "property": "Seebeck coefficient against doping and temperature", "of": {"carriers": "electrons"}, "method": {"name": "Boltzmann equation at a constant relaxation time, on HSE06's bands with spin–orbit coupling, as our own script fitted them to its levels and r²SCAN's", "program": "The DFT code and BoltzTraP2 26.3.1"}, "notes": ["BoltzTraP2 interpolated the bands from 250 k-points that symmetry leaves distinct, and misses further points near the edges by about 1 meV.", "Each mass is that of one parabolic band with as many electrons and the same conductivity or Seebeck coefficient.", "The values without an axis are for grains of all orientations side by side. In so low a symmetry the axes are the conductivity's principal ones, which are found anew at each doping and temperature.", "While one sign of carrier conducts, the coefficient depends on how the relaxation time changes with energy, and not on its length. The second set of values has scattering in proportion to the density of states, which in doped crystals missed measurements by more, nearly always falling short, and sometimes had the wrong sign.", "The highest power factor is sought among the dopings of 10¹⁷ to 10²¹ per cm³ that give the coefficient the carriers' own sign, and leave the Fermi level within 0.5 eV of the gap.", "Doping only moves the Fermi level in the static crystal's bands, which is crude at 10²¹ per cm³. Phonon drag and polarons are left out, and whether the crystal can be so doped or so heated isn't calculated.", "The remaining notes are on the crystal's structure and ground state.", "The gap in r²SCAN is typically 20 to 30% too narrow, by our tests."], "caution": "Some of these results are doubtful; see the notes after them.", "structure": {"cell": {"a": 5.932, "b": 7.212, "c": 8.684, "alpha": 108.36, "beta": 103.6, "gamma": 95.27}, "sites": [["Sr", "2i", 0.1564, 0.1548, 0.2025], ["Sr", "2i", 0.1682, 0.3623, 0.8733], ["Sr", "2i", 0.3184, 0.911, 0.6087], ["Ga", "2i", 0.2088, 0.455, 0.5686], ["Ga", "2i", 0.3776, 0.6212, 0.2845], ["Ga", "2i", 0.4088, 0.8159, 0.973], ["N", "2i", 0.1139, 0.5525, 0.3816], ["N", "2i", 0.2459, 0.723, 0.11], ["N", "2i", 0.2658, 0.0267, 0.9061], ["N", "2i", 0.3389, 0.2131, 0.5272], ["N", "2i", 0.4553, 0.6095, 0.7771]], "relaxed_in": "r²SCAN", "starting_structure": "a measured one from the Crystallography Open Database"}, "values": {"net_doping_per_cm3": [1e+18, 1e+19, 1e+20, 1e+21], "seebeck_coefficient_microvolt_per_K": {"300 K": [-311, -134, -36, null], "600 K": [-401, -211, -70, null], "900 K": [-456, -262, -101, null]}, "seebeck_coefficient_with_scattering_by_density_of_states_microvolt_per_K": {"300 K": [-261, -96, -17, null], "600 K": [-349, -163, -36, null], "900 K": [-401, -209, -57, null]}, "seebeck_coefficient_by_axis_microvolt_per_K": {"best conducting": {"300 K": [-310, -134, -35, null], "600 K": [-401, -211, -70, null], "900 K": [-455, -262, -101, null]}, "second": {"300 K": [-311, -134, -36, null], "600 K": [-402, -212, -71, null], "900 K": [-457, -263, -103, null]}, "third": {"300 K": [-311, -134, -36, null], "600 K": [-401, -211, -70, null], "900 K": [-455, -262, -100, null]}}, "conductivity_over_relaxation_time_1e18_per_ohm_m_s": {"300 K": [0.11, 1.1, 9.5, null], "600 K": [0.11, 1.1, 9.3, null], "900 K": [0.1, 1.0, 9.1, null]}, "conductivity_over_relaxation_time_by_axis_1e18_per_ohm_m_s": {"best conducting": {"300 K": [0.13, 1.2, 10, null], "600 K": [0.12, 1.2, 10, null], "900 K": [0.11, 1.1, 9.9, null]}, "second": {"300 K": [0.11, 1.1, 9.7, null], "600 K": [0.11, 1.1, 9.5, null], "900 K": [0.1, 1.0, 9.3, null]}, "third": {"300 K": [0.1, 1.0, 8.5, null], "600 K": [0.098, 0.96, 8.4, null], "900 K": [0.093, 0.91, 8.1, null]}}, "fermi_level_above_the_conduction_band_bottom_eV": {"300 K": [-0.02, 0.06, 0.29, null], "600 K": [-0.11, 0.03, 0.29, null], "900 K": [-0.22, -0.02, 0.27, null]}, "conductivity_mass_in_electron_masses": {"300 K": [0.25, 0.25, 0.3, null], "600 K": [0.26, 0.26, 0.3, null], "900 K": [0.27, 0.28, 0.31, null]}, "seebeck_mass_in_electron_masses": {"300 K": [0.24, 0.24, 0.26, null], "600 K": [0.24, 0.25, 0.26, null], "900 K": [0.25, 0.25, 0.26, null]}, "highest_power_factor_over_relaxation_time_1e10_W_per_m_K2_s": {"300 K": 2.0, "600 K": 5.5, "900 K": 9.8}, "doping_at_that_power_factor_per_cm3": {"300 K": 1e+19, "600 K": 3e+19, "900 K": 5e+19}, "seebeck_coefficient_at_that_power_factor_microvolt_per_K": {"300 K": -131, "600 K": -137, "900 K": -137}, "gap_of_these_bands_eV": 2.56}, "ground_state": {"method": "r²SCAN", "program": "dft", "energy_above_hull_meV_per_atom": 0, "magnetic_order": "none"}, "notes_on_the_results": {"notes": ["The bands are r²SCAN's, corrected by a fit to HSE06's own levels at 37 k-points. Near the edges the fit misses a point that is left out of it by about 4 meV, on average.", "The bands have a gap of 2.56 eV, against a gap of 1.89 eV in r²SCAN with spin–orbit coupling.", "Within 0.3 eV of their bottom, the conduction bands have minima at Γ (one valley).", "A null Seebeck coefficient at one doping is where the Fermi level would lie over 0.5 eV beyond the gap, which wasn't calculated."], "on_the_method": {"known_error": "In our only tests with gaps over 1 eV in r²SCAN, on three oxides and TiCoSb, whose gaps reach 2.2 eV, it fell short of all 14 measured coefficients, typically by a third."}}, "run_times": {"this_property": ["r²SCAN+SOC single point with band energies, 6 runs (22 atoms, 36 k-points): from 25 s (bands at 7 k-points) to 77 s (bands at 71 k-points) on 16 vCPUs (AMD EPYC), summing to 5.7 min.", "Gaussian-process model of a hybrid's correction to the bands, 3 runs: 2 to 3 s each on 4 vCPUs, summing to 7 s.", "HSE06+SOC single point with band energies, 3 runs (22 atoms, 12 k-points, light settings): from 1.7 min (bands at 9 k-points) to 2.8 min (bands at 12 k-points) on 32 vCPUs (AMD EPYC), summing to 6.5 min.", "BoltzTraP2, band interpolation and Boltzmann transport (22 atoms, 12 bands, 250 irreducible k-points): 10 s on 4 vCPUs (AMD EPYC).", "BoltzTraP2, band interpolation and search for valleys (22 atoms, 12 bands, 250 irreducible k-points): 5 s on 4 vCPUs (AMD EPYC).", "Together these used 5.0 vCPU-hours."]}}